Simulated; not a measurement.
{"formula": "CaFeSi2O6", "space_group": "C2/c", "property": "the thermal expansion, the Grüneisen parameter, and the volume and bulk modulus when warm", "method": {"name": "quasi-harmonic phonons, starting from the crystal as relaxed in r²SCAN+U (U = 2.5 eV on Fe)", "program": "The DFT code; the learned potential PET-OMat", "settings": {"functional": "PBEsol", "axes": false}, "run_in": "PBEsol", "by_quantity": ["bulk modulus: PBEsol, Reuss's bound at 300 K, on the crystal relaxed again in that", "Grüneisen parameter: PBEsol, quasi-harmonic to first order, at 300 K, on the crystal relaxed again in that", "heat capacity: PBEsol, quasi-harmonic to first order, at constant pressure, with the electrons' part, if any, at 300 K, on the crystal relaxed again in that", "linear thermal expansion: PBEsol, quasi-harmonic to first order, at 300 K, on the crystal relaxed again in that; a mean over directions", "mean linear thermal expansion: PBEsol, quasi-harmonic to first order, on the crystal relaxed again in that; a mean over directions"], "in_general": "Phonons at a few wavevectors are calculated with the crystal pulled and pushed, after relaxing it in the chosen functional. Grüneisen's relation gives the expansion, at the volume of 0 K. Further anharmonicity and magnetic disorder are left out. For 50 simple crystals at 300 K, PBEsol and r²SCAN were typically 5–10% off measurement, and one time in ten a quarter off (Adachi, 2009; Corruccini and Gniewek, 1961; others). The DFT code gives the forces and stresses. Our own scripts take the compliance and the phonons by finite differences, and sum over the modes. Learned potentials, on structures that they relaxed, usually guide the choice of wavevectors and swelling.", "caveats": ["Learned potentials only chose its wavevectors and screened its stability.", "Here the full approximation takes each frequency as a straight line in the strain. In our test on seven cubic crystals, a fifth to a third of its rise over the first-order value came from that simplification.", "This first-order formula was chosen here over the full quasi-harmonic one because it matched measured expansions better, and this crystal may have been among those compared."]}, "structure": {"cell": {"a": 9.85, "b": 9.031, "c": 5.256, "beta": 104.67}, "sites": [["Ca", "4e", 0, 0.1999, 0.25], ["Fe", "4e", 0, 0.5911, 0.25], ["Si", "8f", 0.2118, 0.0927, 0.7658], ["O", "8f", 0.1199, 0.4085, 0.1545], ["O", "8f", 0.1359, 0.2461, 0.6751], ["O", "8f", 0.15, 0.0199, 0.0061]], "relaxed_in": "r²SCAN+U (U = 2.5 eV on Fe)", "starting_structure": "a measured one from the Crystallography Open Database"}, "values": {"mean_linear_thermal_expansion_at_300_K_by_PBEsol_in_10⁻⁶/K": 10.1, "mean_linear_thermal_expansion_from_300_to_1000_K_by_PBEsol_in_10⁻⁶/K": 12.0, "mean_Grüneisen_parameter_at_300_K_by_PBEsol": 1.27, "thermal_pressure_coefficient_at_300_K_by_PBEsol_in_MPa/K": 3.32, "Reuss_bulk_modulus_at_300_K_by_PBEsol_in_GPa": "106.2 (and 114.7 at 0 K without vibrations)", "heat_capacity_at_constant_pressure_at_300_K_by_PBEsol_in_J/(K·mol_of_atoms)": 17.7, "volume_at_300_K_with_vibrations_by_PBEsol_in_Å³_per_atom": "11.17 (and 11.01 without them)", "mean_linear_thermal_expansion_at_300_K_in_the_full_quasi-harmonic_approximation_by_PBEsol_in_10⁻⁶/K": 10.7, "share_of_the_positive_part_of_the_expansion_at_300_K_that_modes_with_a_negative_Grüneisen_parameter_cancel_by_PBEsol_in_%": 0}, "notes_on_the_results": {"notes": ["Thermal expansion, quasi-harmonic to first order, in the DFT code with PBEsol, after relaxing the crystal again in that method, to 11.01 Å³ per atom. Its largest moment there is 3.37 μB, where r²SCAN+U gave 3.48. The phonons are frozen waves at one special wavevector, in a supercell of 80 atoms, with the crystal pulled and pushed by up to 0.8%. The wavevectors were chosen by the learned potential PET-OMat, which gives 10.5 × 10⁻⁶/K for the mean coefficient, on a structure that the potential relaxed and DFT didn't. In our tests such a set typically missed a denser one's mean coefficient by 1%, and one time in ten by 4%.", "At 300 K the mean linear coefficient is 10.1 × 10⁻⁶/K. The mean coefficient is 4.9 at 100 K, 8.5 at 200 K, 11.0 at 400 K, 11.6 at 500 K, 12.3 at 700 K, 12.9 at 1000 K and 13.4 at 1300 K, and averages 12.0 from 300 to 1000 K. The modes and the stiffness are kept as at 0 K, so a real crystal's coefficient usually rises further when hot.", "At 300 K the coefficient is the mean Grüneisen parameter, 1.27, times the heat capacity, 2.62 J/(K cm³), over three times the bulk modulus, 109.5 GPa by Reuss's bound, all at the volume that zero-point motion gives at 0 K. The first two multiply to the thermal pressure coefficient, by which the pressure rises at fixed volume: 3.32 MPa/K. The full quasi-harmonic approximation, which lets the crystal soften as it swells, gives 10.7 × 10⁻⁶/K, which is no surer. Here the full approximation takes each frequency as a straight line in the strain. In our test on seven cubic crystals, a fifth to a third of its rise over the first-order value came from that simplification.", "The lowest third of the modes, at 182 cm⁻¹ on average and with 38% of their kinetic energy on O, have a Grüneisen parameter of 1.76, and add 6.2 × 10⁻⁶/K to the mean coefficient. For the middle third (348 cm⁻¹, 75% on O) those are 0.96 and 2.9, and for the highest (787 cm⁻¹, 67% on O) 0.50 and 0.7. In our test, a finer set of wavevectors typically moved such a parameter by under 0.1, but by up to 0.4, and a frequency by up to 6%. The electrons add 0.3 × 10⁻⁶/K to the mean coefficient. No mode at these wavevectors has a negative Grüneisen parameter.", "Zero-point motion changes the static crystal's volume by +0.85%, and warming to 300 K by a further +0.55%, which makes 11.17 Å³ per atom. That takes the bulk modulus from the static crystal's 114.7 GPa to 106.2. The heat capacity at 300 K is 17.5 J/(K·mol of atoms) at constant volume, and 17.7 at constant pressure. Of each, 0.1 is the electrons'.", "The calculated modes' frequencies follow, in cm⁻¹ at the volume of 0 K, with each one's Grüneisen parameter under an even pressure in brackets. At q = (1, 0, 1/2): 2 × 107 (1.98), 2 × 131 (1.18), 2 × 143 (3.04), 2 × 166 (1.73), 2 × 173 (2.25), 2 × 184 (1.42), 2 × 199 (1.73), 2 × 218 (1.94), 2 × 248 (1.30), 2 × 253 (0.90), 2 × 265 (1.04), 2 × 283 (0.97), 2 × 295 (1.48), 2 × 311 (1.49), 2 × 327 (1.13), 2 × 365 (0.78), 2 × 384 (0.68), 2 × 394 (0.78), 2 × 414 (0.49), 2 × 447 (0.53), 2 × 503 (0.38), 2 × 508 (0.32), 2 × 604 (0.53), 2 × 653 (0.60), 2 × 874 (0.77), 2 × 887 (0.65), 2 × 923 (0.39), 2 × 944 (0.44), 2 × 975 (0.69), 2 × 999 (0.66). Here q is in the reciprocal axes of the conventional cell.", "In DFT the crystal is stable at the wavevectors that were calculated, near the volume that zero-point motion gives it, and hasn't been tested elsewhere. The electrons are smeared by 0.25 eV, which can hide an instability that comes from states near the Fermi level. The crystal is stable throughout the zone in the learned potential PET-OMat, on a structure that the potential relaxed and DFT didn't. Left out are defects, melting and other changes of phase, and any anharmonicity beyond the modes' shift with strain. The spins keep their order at 0 K, so what its loss does to the volume, which makes Invar and other magnets shrink, is left out too."], "on_the_method": {"caveats": ["The wavevectors were chosen by the learned potential PET-OMat, which gives 10.5 × 10⁻⁶/K for the mean coefficient, on a structure that the potential relaxed and DFT didn't. In our tests such a set typically missed a denser one's mean coefficient by 1%, and one time in ten by 4%.", "For the middle third (348 cm⁻¹, 75% on O) those are 0.96 and 2.9, and for the highest (787 cm⁻¹, 67% on O) 0.50 and 0.7. In our test, a finer set of wavevectors typically moved such a parameter by under 0.1, but by up to 0.4, and a frequency by up to 6%."]}}, "run_times": {"this_calculation": ["PBEsol single point, 73 runs (spin-polarised): from 14 s (40 atoms, 24 k-points) to 16 min (80 atoms, 36 k-points) on 16 vCPUs, summing to 4.6 h.", "PBEsol relaxation (40 atoms, 54 k-points, spin-polarised, 11 steps): 2.8 min on 16 vCPUs (AMD EPYC).", "The learned potential PET-OMat, relaxation, and quasi-harmonic phonons in supercells (20-atom unit cell): 81 s on 4 vCPUs (AMD EPYC).", "Together these used 74 vCPU-hours."]}}